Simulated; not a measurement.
{"formula": "CsNiNbO2F4", "space_group": "C2", "property": "band gap", "method": {"name": "HSE06, without phonons or spin–orbit coupling", "program": "dft", "known_error": "In our tests on 44 magnetic insulators of 3d metals, HSE06 missed the measured gap, mostly an edge of absorption, by 0.7 eV on average, and was usually too wide."}, "notes": ["Whether the gap is direct is judged in the zone of the magnetic cell, which is twice as large as the crystal's primitive cell and folds its bands.", "Excitations within a partly filled d shell can absorb light far below this gap.", "The remaining notes are on the crystal's structure and ground state.", "r²SCAN+U can choose the wrong magnetic order, or give one to a crystal that really has none."], "structure": {"cell": {"a": 10.402, "b": 10.599, "c": 7.389, "beta": 134.72}, "sites": [["Cs", "2a", 0, 0, 0], ["Cs", "2b", 0, 0.2597, 0.5], ["Ni", "4c", 0.0007, 0.6202, 0.7519], ["Nb", "4c", 0.2427, 0.3778, 0.2602], ["O", "2a", 0, 0.3072, 0], ["O", "2b", 0, 0.9089, 0.5], ["O", "4c", 0.1894, 0.4966, 0.3683], ["F", "2a", 0, 0.6928, 0], ["F", "2b", 0, 0.5535, 0.5], ["F", "4c", 0.2014, 0.4887, 1.0034], ["F", "4c", 0.202, 0.7403, 0.8903], ["F", "4c", 0.2048, 0.7433, 0.5062]], "relaxed_in": "r²SCAN+U (U = 2.4 eV on Ni)", "starting_structure": "a calculated one from the Materials Project"}, "values": {"band_gap_eV": 4.54, "gap_type": "indirect", "least_direct_gap_eV": 4.58, "sizes_of_the_largest_moments_within_atomic_spheres_μB": {"Ni": 1.75}}, "ground_state": {"method": "r²SCAN+U", "program": "dft", "energy_above_hull_meV_per_atom": 2, "band_gap_eV": 3.56, "magnetic_order": "antiferromagnetic"}, "run_times": {"this_property": ["HSE06 single point with band energies (36 atoms, 8 k-points, bands at 6 k-points, spin-polarised): 2.6 min on 16 vCPUs (Intel Xeon)."]}}